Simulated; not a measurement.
{"formula": "Cu2MgO4", "space_group": "I4_1/a", "property": "point defect", "of": {"defect": "interstitial H"}, "method": {"name": "r²SCAN supercell at one k-point, searched from several starting structures in PBEsol, corrected for its size, and set against HSE06's band edges", "program": "VASP 6.6.1, with our DFT code for the band edges and the permittivity, and pydefect 0.10.1 for the correction", "known_error": "Hydrogen's levels were 0.07 eV from measured ones on average in eight semiconductors; formation energies were 0.5 eV off for Schottky and Frenkel pairs, nearly all in halides, and a like calculation of neutral oxygen vacancies was 0.8 eV off."}, "notes": ["Charges from +1 to −1 were calculated, in a supercell of 84 atoms whose images lie 9.7 Å apart. There, at one mean-value k-point, away from Γ, VASP relaxed nine defect structures with PBEsol, and then, with r²SCAN, the best at each charge that the defect held. A relaxation stops, often at its first step in the second functional, once it is predicted to gain under 4 meV more in the first or 8 meV in the second, and that gain is counted. One that runs out of steps may have up to 50 meV left. The size correction (after Kumagai and Oba) uses a static permittivity of 11 to 24 by axis.", "Only its likeliest places were calculated, so a lower one may have been missed. Only the nearest neighbours are listed, so longer bonds may be left out.", "The remaining notes are on the crystal's structure and ground state.", "In our tests on oxides and fluorides of Cu or Ag that is beyond divalent, the gap in r²SCAN was typically 45 to 65% narrower than HSE06's, which may itself be too wide."], "values": {"host_band_gap_eV": 2.12, "stable_charges": [1, 0], "transition_levels": [{"charges": "+1/0", "above_valence_band_eV": 2.0, "below_conduction_band_eV": 0.12, "kind": "shallow donor"}], "formation_energy_with_fermi_level_at_valence_band_top_eV": {"+1": -0.73, "0": 1.27}, "formation_energy_with_fermi_level_in_mid_gap_eV": 0.33, "growth_for_these_energies": {"chemical_potentials_from_elements_at_0_K_eV": {"H": -1.7}, "in_equilibrium_with": ["the phases into which the crystal would decompose, in its place", "solid MgO from the Materials Project", "solid Mg(OH)₂ from the Materials Project"]}}, "structure": {"origin_choice": 2, "cell": {"a": 5.368, "c": 9.313}, "sites": [["Cu", "8c", 0, 0, 0], ["Mg", "4b", 0, 0.25, 0.625], ["O", "16f", 0.1569, 0.0468, 0.8272]], "relaxed_in": "r²SCAN", "starting_structure": "a calculated one from the Alexandria database"}, "ground_state": {"method": "r²SCAN", "program": "our DFT code", "energy_above_hull_meV_per_atom": 12, "magnetic_order": "none"}, "notes_on_the_results": {"notes": ["Aligned by the mean electrostatic potential, HSE06's valence-band top lies 0.93 eV below r²SCAN's, and its conduction-band bottom 0.33 eV above r²SCAN's, whose gap is 0.86 eV with the supercell's settings. Unless it is said below, a deep level stays put while those edges move, so its depth changes by that edge's shift.", "The level (+1/0) is shallow: no deeper state of its electron was found by a search that began in PBEsol, and a hydrogen-like model with a calculated band mass of 1.9 free-electron masses binds it by roughly 0.12 eV.", "At a charge of +1, it has 1 O at 1.02 Å.", "By these energies the crystal can't form from O₂ at 1000 K and 1 bar (−1.10 eV for O), so, of the growths that its competing phases allow, the one that needs the least of that gas is taken, whether or not it is the best. These energies put the crystal 10 meV per atom above its competing phases of other formulas, which is within the functional's error, so it is taken as level with them, which narrows the chemical potentials' range or fixes them. From H₂ gas at 1000 K and 1 bar, whatever else that would form, H⁺ costs −1.72 eV with the Fermi level at the valence-band top.", "Steam and hydrogen's other gaseous compounds are counted only as solids at 0 K, so in a crystal that hydrogen reduces easily the true formation energy is higher. With the Fermi level less than 0.73 eV above the valence-band top its energy is below zero, so it would form until it had pushed the Fermi level back."]}, "run_times": {"this_property": ["Our DFT code, r²SCAN single point (14 atoms, 75 k-points): 3 s on 4 vCPUs (AMD EPYC).", "Our DFT code, HSE06 single point with band energies (14 atoms, 5×5×5 k-mesh, bands at 1 k-point): 47 s on 16 vCPUs (Intel Xeon).", "Our DFT code, r²SCAN single point with band energies (14 atoms, 128 k-points, bands at 4 k-points): 4 s on 4 vCPUs (AMD EPYC).", "Our DFT code, r²SCAN DFPT Γ-point phonons, permittivity and Born charges with their ground state (14 atoms, 6×6×6 k-mesh, further k-points of its own for the field's response): 47 s on 16 vCPUs (AMD EPYC).", "pydefect, finite-size charge corrections, 10 runs: 2 to 3 s each on 4 vCPUs, summing to 27 s.", "Its runs, timed or not, include those on the perfect crystal, and any on an element, but not those behind its hull of competing phases."]}}